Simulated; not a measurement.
{"formula": "HfRh", "space_group": "Pm-3m", "property": "phonon spectrum", "method": {"name": "harmonic phonons by finite displacements in r²SCAN", "program": "The DFT code for the forces and phonopy 4.13 for the interpolation, with our own scripts for the force constants and sums", "known_error": "In our tests on crystals that r²SCAN makes metals without moments, the entropy at 298 K was typically 2% from the measured one and at worst 13% too low (13 crystals), the highest optical frequency at Γ, without any longitudinal shift, typically 4% and at worst 14% (14), and the zone's boundary wasn't tested."}, "notes": ["The force constants are from frozen waves at 6 distinct wavevectors, on a superlattice that is at least 11 Å across.", "The electrons are smeared by 0.15 eV, which weakens any anomaly that comes from the Fermi surface.", "The sums over the modes are given whether or not the crystal survives to each temperature, and leave out anharmonicity, thermal expansion and the electrons' part.", "The k-points can move a metal's low modes far: in our tests a denser mesh raised one by half in one metal, and made a large imaginary one real in another.", "An instability that the Fermi surface causes between the calculated wavevectors could be missed, as could a weak one to a uniform strain.", "The Debye temperature is that of a Debye spectrum with the same mean frequency, and can lie far from the usual one, which rests on the sound waves.", "The dispersion's lines are in the reciprocal axes of the conventional cell, and run from Γ up to the wave that doubles the primitive cell. A point with * is interpolated, which is least sure for the lowest branches, and can make a real mode imaginary.", "The values leave out spin–orbit coupling.", "The remaining notes are on the crystal's structure and ground state.", "A real form can lie above another if it is made at high pressure or temperature. DFT can also misrank two forms, as r²SCAN puts rutile above anatase, and hcp Co above bcc."], "structure": {"cell": {"a": 3.254}, "sites": [["Hf", "1a", 0, 0, 0], ["Rh", "1b", 0.5, 0.5, 0.5]], "relaxed_in": "r²SCAN", "starting_structure": "a measured one from the Crystallography Open Database"}, "values": {"has_imaginary_modes": false, "highest_frequency_cm-1": 170, "optical_frequencies_at_gamma_cm-1": [143, 143, 143], "frequencies_at_zone_boundary_cm-1": {"M": [54, 72, 72, 89, 150, 150], "X": [81, 81, 87, 87, 144, 170], "R": [86, 86, 86, 144, 144, 144]}, "dispersion_cm-1": {"(ζ, 0, 0)": {"ζ = 0": [0, 0, 0, 143, 143, 143], "ζ = 1/8*": [24, 24, 52, 137, 139, 139], "ζ = 1/4*": [45, 45, 99, 126, 126, 138], "ζ = 3/8*": [63, 63, 106, 106, 131, 158], "ζ = 1/2": [81, 81, 87, 87, 144, 170]}, "(ζ, ζ, 0)": {"ζ = 0": [0, 0, 0, 143, 143, 143], "ζ = 1/8*": [23, 33, 73, 126, 135, 140], "ζ = 1/4": [46, 60, 89, 114, 125, 139], "ζ = 3/8*": [64, 68, 71, 90, 145, 146], "ζ = 1/2": [54, 72, 72, 89, 150, 150]}, "(ζ, ζ, ζ)": {"ζ = 0": [0, 0, 0, 143, 143, 143], "ζ = 1/8*": [34, 34, 86, 116, 136, 136], "ζ = 1/4*": [62, 65, 65, 124, 124, 126], "ζ = 3/8*": [69, 80, 80, 134, 134, 137], "ζ = 1/2": [86, 86, 86, 144, 144, 144]}}, "density_of_states": {"bin_width_cm-1": 10, "percent_of_modes": [0, 0, 1, 2, 6, 9, 9, 13, 8, 7, 5, 5, 6, 12, 12, 4, 2]}, "mean_frequency_cm-1": 98, "mean_frequency_by_element_cm-1": {"Hf": 111, "Rh": 85}, "debye_temperature_of_the_mean_frequency_K": 188, "widest_gap_cm-1": 0, "zero_point_energy_meV_per_atom": 18.2, "vibrational_free_energy_meV_per_atom": {"50 K": 17, "100 K": 9, "200 K": -21, "298 K": -63, "600 K": -237, "1000 K": -527}, "vibrational_entropy_J_per_K_mol_atoms": {"50 K": 8.3, "100 K": 20.6, "200 K": 36.3, "298 K": 45.9, "600 K": 63.2, "1000 K": 75.9}, "isochoric_heat_capacity_J_per_K_mol_atoms": {"50 K": 13.7, "100 K": 20.9, "200 K": 23.8, "298 K": 24.4, "600 K": 24.8, "1000 K": 24.9}, "isochoric_specific_heat_at_298_K_J_per_g_K": 0.174, "mean_on_site_force_constant_N_per_m": {"Hf": 143, "Rh": 50}, "rms_displacement_along_one_axis_at_298_K_Å": {"Hf": 0.079, "Rh": 0.125}, "rms_displacement_along_one_axis_at_0_K_Å": {"Hf": 0.032, "Rh": 0.047}}, "measured": ["Measured on HfRh (phase not stated): Debye temperature 270 K (calorimetric, annealed 3 h at 1600 °C, low-temperature specific heat).", "Measured on HfRh (phase not stated): Debye temperature 270 K (calorimetric, annealed 3 h at 1600 C)."], "ground_state": {"method": "r²SCAN", "program": "dft", "energy_above_hull_meV_per_atom": 71, "magnetic_order": "none"}, "notes_on_the_results": {"notes": ["The zone's boundary is listed only where a wave doubles the cell. The softest mode there has 100% of its kinetic energy on Rh. Rh moves furthest.", "The spectrum has no gap wider than 6 cm⁻¹.", "The remaining notes are on the crystal's structure and ground state.", "The crystal lies 71 meV per atom above another structure of this formula, one built by analogy with a form of ZrRh, in space group Cmcm."]}, "run_times": {"this_property": ["r²SCAN single point (2 atoms, 6,912 k-points): 8 s on 4 vCPUs (AMD EPYC).", "r²SCAN single point, 7 runs: from 21 s (4 atoms, 3,456 k-points) to 61 s (8 atoms, 1,728 k-points) on 16 vCPUs (AMD EPYC), summing to 4.4 min.", "phonopy, phonon spectrum and thermal properties from given force constants (2 atoms): 2 s on 4 vCPUs (AMD EPYC).", "phonopy, phonon density of states from given force constants (2 atoms): 2 s on 4 vCPUs (AMD EPYC).", "phonopy, phonon dispersion from given force constants (2 atoms): 2 s on 4 vCPUs (AMD EPYC).", "Together these used 71 vCPU-minutes."]}}